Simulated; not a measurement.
{"step": "SiH3OC(CH3)(CHC(CH3)(O))* → acac* + SiH3*", "abbreviations": {"acac": "acetylacetonate, C5H7O2"}, "face": "Ru(10-11)", "about": "Part of a network of reactions for the thermal atomic layer deposition of Ru on itself. The slab was cut from the crystal at rev-vdW-DF2's lattice (a = 2.711, c = 4.276 Å), and is 6.5 Å thick, with its lowest 50% of atoms held. In rev-vdW-DF2 its surface energy is 10% above that of the lowest face that was tried, (0001). In rev-vdW-DF2's tests of this slab with Cl, CO and an adatom, a finer k-mesh than the energies' moved an energy of adsorption by up to 0.02 eV (1.0%), a wider cell (where the site was the same) by 0.008 eV (0.4%), and more held layers by 0.09 eV (4.8%), where the percentages are of those energies' mean size.", "method": "Plane-wave PAW DFT in our DFT code. rev-vdW-DF2 made the structures and vibrations, from starts that learned potentials proposed, and r²SCAN+rVV10, optB88-vdW and RPBE are single points on those structures. optB88-vdW is close kin to rev-vdW-DF2, so their agreement shows little, and RPBE has no dispersion, so it binds large fragments too weakly. A star marks what is adsorbed. Each fragment is alone in its cell on a clean face, where a film that grows is crowded and rough. Energies are electronic, with no zero-point energy unless they say so. The slab is Ru56, with its lowest 28 atoms held, in a cell of 0.93 nm² by 27.5 Å, with a dipole correction. Its k-mesh is 2×2 shifted for structures and 3×3 for energies, which are extrapolated from a Gaussian smearing of 0.2 eV. Each energy had a search for lower electronic states. rev-vdW-DF2's also tested for a magnet, and the other methods have spin only where it found one. Wavenumbers are with the slab held still, so by the reduced mass the stretch of a bond to one of its atoms is too low, by up to about half where that atom is much the lighter. Reactants and products are each at their lowest found, and apart, from runs that aren't among those timed here. For a metal complex that any cycle doses, a whole silane, H2, O2, O3 and N2O, that is only among the forms in which it lands from the gas. Free molecules and solids were relaxed in rev-vdW-DF2 too, in cells and meshes of their own, and each method has one cutoff for them and the slab. Atoms count as bonded within 1.22 times the sum of their covalent radii plus 0.1 Å, and hollows of different stacking aren't told apart.", "search": "The learned potential PET-MAD began 36 scans and 80 guesses with the bonds half made, and refined the lowest. Another learned potential climbed from 32 copies of the lowest tops. DFT tried 4 of the lowest paths, and a lower one may exist. Moves between sites and conformers are taken to be faster than the step. One calculator jumped between all these structures, which is the likely cause of any warning on its trajectory's energy.", "known_errors": ["Against 15 barriers of small molecules on Ru, Rh, Ir and NiAl, derived from measurements (three are those of functionals that match molecular beams, one of them RPBE), the mean absolute error was 0.41 eV (46% of the mean size) in rev-vdW-DF2, 0.50 (55%) in r²SCAN+rVV10, 0.35 (39%) in optB88-vdW and 0.16 (18%) in RPBE. On average rev-vdW-DF2 put the 7 from the gas 0.56 eV (77%) too low, the 5 splittings on the surface 0.29 eV (31%) too low and the 3 recombinations 0.28 eV (22%) too high. In rev-vdW-DF2, 29 differences between them of over 0.2 eV (0.87 on average) were 58% off, and 86% had the right sign. So rev-vdW-DF2 missed our pass mark (0.2 eV and 25%, with differences under 50% off and 85% right in sign). RPBE met it. Trends between faces are barely tested. No measured case had a halogen, a precursor or a large ligand, or was on Mo or a silicide.", "A random 162 steps were searched again on PET-MAD alone, about three times as hard and from another seed. In rev-vdW-DF2 its top was over 0.1 eV lower (about 14% of a typical barrier) in 24, and that much higher in 11. Only 10 of the lower ones were converged saddles that lead to the products, and those were at most 0.5 eV lower.", "As a test of the program alone, VASP made r²SCAN+rVV10 single points on the same structures for 1099 steps of smaller fragments without spin. Its barriers differed from our DFT code's by a mean 0.004 eV (0.6% of their mean size), and by at most 0.03."], "outcome": "On the lowest proposed path DFT couldn't converge this step's saddle, so the barrier is only an estimate, which may be too high or too low. The top is no stationary point: DFT relaxed it with its reacting coordinates held where PET-MAD's path was highest, and with springs on any other bond within the adsorbate that was about to part. Its distances from the slab were held too, as a first relaxation slid away from that point or was otherwise unsound. ", "reaction_energy_eV": {"rev-vdW-DF2": -3.63, "r²SCAN+rVV10": -4.15, "optB88-vdW": -3.21, "RPBE": -2.27, "range": "1.88 eV, 57% of their mean size (0.94 eV without RPBE)", "signs": "agree"}, "in_rev-vdW-DF2": {"apart": {"SiH3OC(CH3)(CHC(CH3)(O))*": "O to 1 Ru", "acac*": "C to 1 Ru (×3); H to 1 Ru; C to 2 Ru; O to 2 Ru (×2)", "SiH3*": "Si to 3 Ru; H to 1 Ru (×2)"}, "at_the_top": {"bonds_to_the_slab_Å": {"O6–Ru(s)": [2.06]}, "own_bonds_Å": {"C1–C5": 1.5, "C5–O6": 1.27, "C5–C7": 1.44, "C7–C9": 1.37, "C9–C10": 1.49, "C9–O14": 1.35, "O14–Si15": 1.67, "Si15–H16": 1.49, "Si15–H17": 1.49, "Si15–H18": 1.48}, "bader_charge_e": -0.05, "bader_charges_e": {"C1": 0.02, "C5": 0.8, "O6": -1.1, "C7": -0.04, "C9": 0.55, "C10": -0.0, "O14": -1.37, "Si15": 2.8}, "work_function_eV": {"clean": 5.2, "with_it": 3.54}, "d_band_centre_of_the_bonded_atoms_when_clean_eV": -1.37, "largest_move_of_a_slab_atom_Å": 0.1, "wavenumbers_cm-1": "29i 22 24 47 58 89 96 124 127 166 190 199 212 239 340 374 497 533 593 606 681 687 725 814 846 922 930 938 979 993 999 1006 1017 1173 1269 1330 1342 1354 1394 1397 1398 1419 1482 1573 2167 2191 2209 2877 2915 2935 2945 2971 3005 3055", "structure_Å": "C1 0.00 0.00 4.28; H2 0.07 -1.10 4.32; H3 -0.54 0.31 5.19; H4 1.01 0.42 4.26; C5 -0.73 0.41 3.04; O6 -0.02 0.93 2.13; C7 -2.14 0.23 2.85; H8 -2.58 0.78 2.00; C9 -3.00 -0.51 3.61; C10 -4.45 -0.62 3.29; H11 -4.73 0.06 2.46; H12 -4.71 -1.65 2.98; H13 -5.07 -0.36 4.16; O14 -2.55 -1.21 4.68; Si15 -3.23 -2.51 5.49; H16 -3.56 -3.59 4.53; H17 -4.45 -2.08 6.23; H18 -2.16 -2.92 6.43; Ru(s) -0.18 1.12 0.09"}}, "notes": ["SiH3OC(CH3)(CHC(CH3)(O))* is taken as it lands from the gas, with no full bond from its Si to the slab. A form with one may be much lower, and may be the one in which it lands on another face."], "doubts": ["Some of these results are doubtful; see the notes after them."], "notes_on_the_results": {"doubts": ["On PET-MAD the molecule broke as it landed in 97 of 112 tries, so it probably also has a faster way to split than this one."]}, "run_times": ["a search for a fragment's poses with the learned potential PET-MAD (74 atoms): 868 s on 16 vCPUs (AMD EPYC).", "a search for a step's saddles with the learned potential PET-MAD (74 atoms): 4,960 s on 16 vCPUs (Intel Xeon).", "rev-vdW-DF2 search for a saddle and its ends in our DFT code, with the learned potential PET-MAD choosing the steps (74 atoms): 2,104 s on 16 vCPUs (Intel Xeon).", "rev-vdW-DF2 relaxation of a slab in our DFT code (56 atoms): 27 s on 16 vCPUs (AMD EPYC).", "rev-vdW-DF2 single point on a slab in our DFT code, with a search for lower electronic states, 3 runs (56 to 74 atoms): 24 to 580 s each on 16 vCPUs (Intel Xeon).", "r²SCAN+rVV10 single point on a slab in our DFT code, with a search for lower electronic states, 2 runs (56 to 74 atoms): 128 to 350 s each on 16 vCPUs (AMD EPYC, Intel Xeon).", "optB88-vdW single point on a slab in our DFT code, with a search for lower electronic states, 2 runs (56 to 74 atoms): 43 to 163 s each on 16 vCPUs (AMD EPYC, Intel Xeon).", "RPBE single point on a slab in our DFT code, with a search for lower electronic states, 2 runs (56 to 74 atoms): 32 to 40 s each on 16 vCPUs (AMD EPYC, Intel Xeon).", "searches for saddles and their ends with a learned potential, and not DFT (74 atoms): 24 s on one shared H100.", "rev-vdW-DF2 relaxation of a held top in our DFT code, with the learned potential PET-MAD choosing the steps (74 atoms): 147 s on 16 vCPUs (Intel Xeon).", "rev-vdW-DF2 force constants of an adsorbate by finite differences in our DFT code, 3 runs (74 atoms): 711 to 1,014 s each on 16 vCPUs (Intel Xeon)."]}